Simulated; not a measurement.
{"formula": "SnSbSe3", "space_group": "P2_1/m", "property": "surface energy and work function", "of": {"face": "(1 0 -1)", "termination": "Se, with Sb at 1.84 Å, Se at 2.86 Å, Se at 3.89 Å, Sn at 4.68 Å and Se at 5.65 Å beneath it as cut"}, "method": {"name": "r²SCAN+rVV10 on a slab", "program": "dft", "known_error": "In our r²SCAN tests, work functions were 0.2 eV too low on average and up to 0.7 (37 faces of 16 crystals), and five elements' mean surface energies within 21% of measurement; compounds' are untested."}, "notes": ["The surface stress is rough: in our test on one face of a metal, it went from 0.8 to 1.9 N/m with the mesh and the thickness.", "Layers, chains or molecules can stay where the learned potential left them, with forces under the limit, so the outer atoms' moves are unsure.", "The cut isn't flat, but goes round some atoms.", "The cut breaks 4.2 Sb–Se (2.99 Å) and 4.2 Sn–Se (2.80 Å) bonds per nm², for the two new faces together.", "The slab is bare and stoichiometric. A learned potential (PET-OMat) chose its cut and starting positions, from which r²SCAN+rVV10 relaxed it. A reconstruction may have been missed, and no other thickness was tried.", "The values leave out spin–orbit coupling."], "caution": "Some of these results are doubtful; see the notes after them.", "structure": {"cell": {"a": 6.93, "b": 3.993, "c": 9.661, "beta": 90.39}, "sites": [["Sn", "2e", 0.0813, 0.25, 0.1878], ["Sb", "2e", 0.4135, 0.25, 0.8027], ["Se", "2e", 0.0792, 0.25, 0.6496], ["Se", "2e", 0.4161, 0.25, 0.3517], ["Se", "2e", 0.7504, 0.25, 0.9983]], "relaxed_in": "r²SCAN+rVV10", "starting_structure": "a calculated one from the Alexandria database", "slab": {"atoms": 30, "thickness_A": 16.9, "surface_cell": {"a": 3.99, "b": 11.85, "gamma": 90.0}}}, "values": {"surface_energy_J_per_m2": 0.37, "work_function_eV": 5.36, "tensile_surface_stress_averaged_over_directions_N_per_m": 0.3, "outer_atoms_move_out_from_slab_middle_A": {"Se": -0.01}}, "ground_state": {"method": "r²SCAN+rVV10", "program": "dft", "energy_above_hull_meV_per_atom": 45, "magnetic_order": "none"}, "notes_on_the_results": {"notes": ["Relaxing moves Se atoms by up to 1.1 Å, so the values are of a face that has rearranged, and may no longer end as it was cut.", "Another cut of this face gives 0.31 J/m².", "The remaining notes are on the crystal's structure and ground state.", "Learned potentials relaxed some other structures of this formula and put them higher, and DFT didn't calculate them, so one may still be lower."]}, "run_times": {"this_property": ["The learned potential PET-OMat, first guess at the structure, which DFT may not use (10 atoms): 9 s on 4 vCPUs (AMD EPYC).", "The learned potential PET-OMat, screening and relaxations of candidate slabs, 3 runs (at most 112 atoms): from 41 s (1 face) to 2.5 min (14 faces) on 16 vCPUs (AMD EPYC), summing to 4.3 min.", "r²SCAN+rVV10 relaxation in a fixed cell, 5 runs (cell with vacuum): from 29 s (20 atoms, 60 k-points, 4 steps) to 4.1 min (30 atoms, 40 k-points, 10 steps) on 16 vCPUs, summing to 12 min.", "r²SCAN+rVV10 single point, 8 runs: from 33 s (10 atoms, 840 k-points) to 2.2 min (30 atoms, 70 k-points, cell with vacuum) on 16 vCPUs (Intel Xeon), summing to 11 min.", "Together these used 7.3 vCPU-hours.", "These runs were for 5 cuts of its faces together."]}}